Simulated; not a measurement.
{"formula": "Zr6CN", "space_group": "P-31c", "property": "surface energy and work function", "of": {"face": "(0 0 0 1)", "termination": "half a plane of N, with 3 Zr at 1.31 Å beneath it as cut"}, "method": {"name": "r²SCAN on a slab", "program": "dft", "known_error": "In our r²SCAN tests, work functions were 0.2 eV too low on average and up to 0.7 (37 faces of 16 crystals), and five elements' mean surface energies within 21% of measurement; compounds' are untested."}, "notes": ["The surface stress is rough: in our test on one face of a metal, it went from 0.8 to 1.9 N/m with the mesh and the thickness.", "The cut leaves half of one plane on each side, and a face that ends in a whole plane can have very different values.", "The cut breaks 31.8 Zr–Zr (3.21 to 3.30 Å) and 10.6 Zr–N (2.27 Å) bonds per nm², for the two new faces together.", "The slab is bare and stoichiometric. A learned potential (PET-OMat) chose its cut and starting positions, from which r²SCAN relaxed it. A reconstruction may have been missed, and no other thickness was tried."], "values": {"surface_energy_J_per_m2": 2.03, "work_function_eV": 4.24, "tensile_surface_stress_averaged_over_directions_N_per_m": 1.2, "outer_atoms_move_out_from_slab_middle_A": {"N": -0.44}}, "structure": {"cell": {"a": 5.715, "c": 10.59}, "sites": [["Zr", "12i", 0.0152, 0.3325, 0.1236], ["C", "2c", "1/3", "2/3", 0.25], ["N", "2b", 0, 0, 0]], "relaxed_in": "r²SCAN", "starting_structure": "a calculated one from the Alexandria database", "slab": {"atoms": 32, "thickness_A": 10.6, "surface_cell": {"a": 5.72, "b": 9.9, "gamma": 90.0}}}, "ground_state": {"method": "r²SCAN", "program": "dft", "energy_above_hull_meV_per_atom": 67, "magnetic_order": "none"}, "notes_on_the_results": {"notes": ["Another cut of this face gives 2.03 J/m², as the mean of its two sides."]}, "run_times": {"this_property": ["The learned potential PET-OMat, first guess at the structure, which DFT may not use (16 atoms): 7 s on 4 vCPUs (AMD EPYC).", "The learned potential PET-OMat, screening and relaxations of candidate slabs, 3 runs (at most 112 atoms): from 40 s (1 face) to 4.6 min (14 faces) on 16 vCPUs, summing to 6.2 min.", "r²SCAN relaxation in a fixed cell, 6 runs (cell with vacuum): from 15 s (16 atoms, 49 k-points, 5 steps) to 3.6 min (80 atoms, 12 k-points, 9 steps) on 16 vCPUs (AMD EPYC), summing to 11 min.", "r²SCAN single point, 10 runs: from 10 s (16 atoms, 100 k-points, cell with vacuum) to 3.4 min (80 atoms, 30 k-points, cell with vacuum) on 16 vCPUs (AMD EPYC), summing to 16 min.", "Together these used 8.8 vCPU-hours.", "These runs were for 6 cuts of its faces together."]}}